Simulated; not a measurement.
{"formula": "Bi2In4S9", "space_group": "P-3c1", "property": "point defect", "of": {"defect": "Pb on Bi's site"}, "method": {"name": "HSE06 supercell at one k-point, with the atoms held where r²SCAN left them after a search in PBEsol, and corrected for its size", "program": "VASP 6.6.1, with our DFT code for the band gap and the permittivities, and pydefect 0.10.1 for the correction"}, "notes": ["Charges from +1 to −1 were calculated, in a supercell of 90 atoms whose images lie 11.7 Å apart. There, at one mean-value k-point, away from Γ, VASP relaxed eight defect structures with PBEsol, and then, with r²SCAN, the best at each charge that the defect held. A relaxation stops, often at its first step in the second functional, once it is predicted to gain under 4 meV more in the first or 8 meV in the second, and that gain is counted. One that runs out of steps may have up to 50 meV left. The size correction (after Kumagai and Oba) uses a static permittivity of 25 to 29 by axis.", "Spin–orbit coupling is left out, and could move a level in the 6p shell of Pb by half an eV or more, though hardly one in its 6s shell.", "Only the nearest neighbours are listed, so longer bonds may be left out.", "The remaining notes are on the crystal's structure and ground state.", "Without spin–orbit coupling, the gap in r²SCAN of a compound of Pb, Bi or Po can be far wider than the real one, as it is in PbTe and Bi₂Te₃.", "With spin–orbit coupling a gap in r²SCAN is usually too narrow, so it needn't be nearer the real one than the gap without."], "caution": "Some of these results are doubtful; see the notes after them.", "values": {"host_band_gap_eV": 1.95, "stable_charges": null, "transition_levels": [{"charges": "+1/-1", "above_valence_band_eV": null, "below_conduction_band_eV": null}]}, "structure": {"cell": {"a": 6.765, "c": 18.208}, "sites": [["Bi", "4c", 0, 0, 0.146], ["In", "4d", "1/3", "2/3", 0.0199], ["In", "4d", "1/3", "2/3", 0.3154], ["S", "6f", 0.32, 0, 0.25], ["S", "12g", 0.0343, 0.3829, 0.919]], "relaxed_in": "r²SCAN", "starting_structure": "a calculated one from the Alexandria database"}, "ground_state": {"method": "r²SCAN", "program": "our DFT code", "energy_above_hull_meV_per_atom": 54, "magnetic_order": "none"}, "notes_on_the_results": {"notes": ["VASP then ran HSE06 on two of the defect's structures and on the perfect cell, with the atoms held. Those are the states that were stable in r²SCAN or might become so, and the hybrid hasn't tested any other charge. The valence-band top is the perfect cell's highest level, moved by r²SCAN's step from its k-point to the true top, and the gap of 2.0 eV is HSE06's by our DFT code. These values leave out spin–orbit coupling, which narrows the ground state's gap by 0.22 eV.", "As the Fermi level rises through the gap, the defect's charge seems to go from +1 to −1. (+1/−1) isn't settled: at a charge of 0, the search for a trapped hole found only one that has at most a quarter of its orbital on any one atom, and whose depth this method can't give. Such a carrier can still be a small polaron that one atom shares with its neighbours. By r²SCAN or r²SCAN+rVV10, with the self-interaction taken out, most that we examined had over two thirds of their orbital on seven atoms. Whatever that state's energy, the charges +1 and −1 cross 0.47 eV above the valence-band top and 1.48 eV below the conduction-band bottom, so the acceptor level is at least that deep. The charge of +1 may not be stable at all, since the state at a charge of 0 may lie lower.", "Counting from the valence-band top, the study from r²SCAN's energies, in the same gap, has (+1/−1) unsettled at 0.53 eV. Not all of that study's levels are settled.", "At a charge of −1, it has 6 S at 2.81 to 2.99 Å, where Bi had 6 S at 2.75 to 2.88 Å. At a charge of +1, it has 6 S at 2.68 to 2.82 Å, where Bi had 6 S at 2.75 to 2.88 Å.", "The remaining notes are on the crystal's structure and ground state.", "Another structure of this formula, a measured one (COD 2107395) in space group P2_1/m, lies 48 meV per atom below the crystal.", "The ground state's band edges weren't searched for again with spin–orbit coupling, so its gap with that may be too wide."], "on_the_method": {"known_error": "Only two deep acceptors' levels were checked, which were 0.06 and 0.13 eV deeper than measured."}}, "run_times": {"this_property": ["Our DFT code, r²SCAN single point (30 atoms, 36 k-points): 20 s on 4 vCPUs (AMD EPYC).", "Our DFT code, HSE06 single point with band energies (30 atoms, 36 k-points, bands at 2 k-points): 3.6 min on 32 vCPUs (AMD EPYC).", "Our DFT code, r²SCAN single point with band energies (30 atoms, 36 k-points, bands at 4 k-points): 18 s on 16 vCPUs (AMD EPYC).", "Our DFT code, r²SCAN DFPT Γ-point phonons, permittivity and Born charges with their ground state (30 atoms, 36 k-points, further k-points of its own for the field's response): 2.3 min on 16 vCPUs (AMD EPYC).", "pydefect, finite-size charge corrections, 17 runs: 2 to 4 s each on 4 vCPUs (AMD EPYC), summing to 42 s.", "Its runs, timed or not, include those on the perfect crystal, and the semilocal search for the defect's structures."]}}